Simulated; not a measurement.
{"formula": "Hf", "space_group": "P6_3/mmc", "property": "vacancy", "of": {"defect": "Hf vacancy", "charge": 0}, "method": {"name": "r²SCAN supercell, relaxed in a fixed cell", "program": "dft", "known_error": "In 25 pure metals the vacancy's energy was 0.3 eV from the measured one on average and up to 1.1 eV off; no alloy or metallic compound was checked, and of magnetic compounds only two oxides, whose O vacancies were 0.3 and 0.9 eV too high."}, "notes": ["It is in a supercell of 48 atoms that repeats every 10.1 Å.", "Its cell was run without spin, so no moment was looked for.", "The values leave out spin–orbit coupling."], "caution": "The crystal's structure or ground state is in some doubt; see the notes after the results.", "structure": {"cell": {"a": 3.198, "c": 5.047}, "sites": [["Hf", "2c", "1/3", "2/3", 0.25]], "relaxed_in": "r²SCAN", "starting_structure": "a measured one from the Crystallography Open Database"}, "values": {"formation_energy_with_its_atom_put_in_its_element_eV": 2.57, "the_same_with_no_atom_moved_eV": 2.63, "element_as": "hcp Hf (space group P6_3/mmc)", "change_of_net_moment_muB": null}, "measured": ["Measured on Hf (α (hcp), P63/mmc): vacancy formation energy 2.45 eV."], "ground_state": {"method": "r²SCAN", "program": "dft", "energy_above_hull_meV_per_atom": 0, "magnetic_order": "none"}, "notes_on_the_results": {"notes": ["Relaxing moves the nearest atoms: 12 Hf by 0.02 Å inwards on average.", "A learned potential (PET-OMat) gave DFT its first guess, and found no other low minimum by pushing the atoms around this vacancy.", "The remaining notes are on the crystal's structure and ground state.", "Learned potentials relaxed some other structures of this formula and put them higher, and DFT didn't calculate them, so one may still be lower."]}, "run_times": {"this_property": ["The learned potential PET-OMat, relaxations of a supercell with a vacancy (47 atoms, 1 defect position): 20 s on 16 vCPUs (Intel Xeon).", "r²SCAN relaxation in a fixed cell, 2 runs (3×3×3 k-mesh, 3 steps): 6.0 min (48 atoms) and 11 min (47 atoms) on 16 vCPUs.", "r²SCAN single point, 2 runs (2 atoms): 1 s (648 k-points) and 4 s (3,888 k-points) on 4 vCPUs (AMD EPYC).", "r²SCAN single point, 2 runs (47 atoms): 67 s (3×3×3 k-mesh) and 16 min (162 k-points) on 16 vCPUs.", "Together these used 9.3 vCPU-hours.", "Its runs, timed or not, include those on the perfect crystal, but not any shared ones behind its element's energy."]}}